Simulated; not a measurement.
{"what": "Modifying a surface, as before an etch: added HCl, on α-cristobalite SiO₂(101) with 4.9 single silanols per nm²", "coverage": "4 HCl molecules in the cell, which is 2.5 per nm², or 1 for each (1×1) cell of the unreconstructed face", "series": "The coverage changes, through 1, 2, 4, 6 and 8 in the cell.", "method": "Plane-wave PAW DFT in our DFT code, with a smooth cutoff centred on 570 eV, a Γ-centred 2×2 mesh, a dipole correction, and Gaussian smearing of 0.02 eV, extrapolated to zero. Slabs and gases were relaxed in r²SCAN+rVV10. RPBE, rev-vdW-DF2 and HSE06 are single points on the r²SCAN+rVV10 structures and lattice, and of those only rev-vdW-DF2 has dispersion. The cell keeps the untreated lattice, so a modified layer can be strained. Energies have no zero-point, thermal or spin–orbit terms, and none is a barrier. Each slab's energy had a search for lower electronic states, spin-polarised ones included (a lighter one in HSE06). Each gas is the lowest of a few shapes, in each functional's own lowest spin, which needn't be the measured ground state.", "starting_surface": "H₁₆O₆₄Si₃₂, over 163.2 Å². The slab was cut from the bulk crystal, with two sheets of tetrahedra. Its lowest layers are held at the bulk's places, and their cut bonds are capped with H. Its top was annealed with the learned potential PET-MAD-S 1.6, and r²SCAN+rVV10 then chose among several forms.", "search": "Basin hopping with short anneals, on the learned potentials PET-MAD-XS and PET-MAD-S (1.6), which have no spin, tried 8,147 structures, with the added atoms on the surface, in its bonds and beneath it. From the lowest, 200 more were tried on another learned potential. The lowest structures with other added elements were also tried here, first on a learned potential. The surface's own atoms could move, but none was added or lost. A structure didn't count if a molecule had come off (but for a hydride that hydrogen bonds hold), if two like added atoms had bonded, if one lay among the held atoms, or if it stood over 6 Å above the starting top. DFT calculated 20 of them and relaxed 20, with PET-MAD-S choosing the optimiser's steps. The lowest in this cell needn't be the real surface's form, nor one that it can reach.", "known_errors": "This surface's values haven't been checked against measurements. On elemental metals, r²SCAN+rVV10 overbound 14 measured adatoms by a mean 12% of their bonds (0.41 eV), and RPBE erred by 5%. Against nine measured enthalpies of reactions among main-group gases, the bare electronic energies were off by a mean 2% (0.16 eV) in r²SCAN+rVV10, 8% in RPBE, 5% in rev-vdW-DF2 and 2% in HSE06. Against four of tungsten's fluorides, which also lack spin–orbit coupling, r²SCAN+rVV10 overbound by a mean 7% (0.9 eV). Removal energies haven't been checked against measurements, and aren't etch rates. They can jump by several eV between coverages, with how well the hole heals. Of about 1,600 whose remaining atoms another calculation also reached, a fifth were over 10% lower with the rest in its lowest known form. RPBE's removal energies can be far below the others'. In one test each on Si, TiN and HfO₂, relaxing the slabs in RPBE at its own volume raised them by 1, 5 and 19% (up to 0.65 eV), which closed under a fifth of that difference. A second search, twice as hard and from another seed, ended over 0.05 eV a cell above or below the first in 3 of 78 plain overlayers, and in 33 of 76 rebuilt layers. Those 33 differed by a median 3% of the mean reaction energy (0.04 eV), and four by over 10%. On the same structures and one k-point, VASP differed from our DFT code by a mean 0.7% in both 173 reaction energies (0.01 eV) and 100 removal energies (0.03 eV).", "lowest_structure_in_r²SCAN+rVV10": "The added atoms lie on the surface, and break none of its back bonds. Still whole: 0 of the 4 HCl. Formed, and still on the surface: 2 H₃O⁺.", "reaction_energies_eV (negative is downhill)": [{"reaction": "HCl(g) → HCl(surface, split or whole)", "mean_from_the_starting_surface": {"r²SCAN+rVV10": -0.53, "RPBE": -0.2, "rev-vdW-DF2": -0.49, "HSE06": -0.39}, "methods_on_its_sign": "they agree", "mean_from_2_to_4_in_the_cell": {"r²SCAN+rVV10": -0.53, "RPBE": -0.22, "rev-vdW-DF2": -0.48, "HSE06": -0.36}}], "taking_off_an_atom": {"about": "The energy to take one atom of the surface into the gas, alone or with ligands from within 5 Å. PET-MAD-S ranked up to 12 unlike atoms that have enough within that reach, mostly with only their own and the nearest others, and DFT relaxed what the easiest of those left behind. That had no further search, so each value is an upper bound on its reaction's energy in this cell. A lone atom was taken from a modified site. Bonds and moves are net changes, since a like atom can drop into the hole. Only these products were tried.", "from_this_surface": [{"leaves_as": "H₂O(g)", "its_unpaired_electrons_in_r²SCAN+rVV10": 0, "energy_eV": {"r²SCAN+rVV10": 0.86, "RPBE": 0.46, "rev-vdW-DF2": 0.78, "HSE06": 0.71}, "methods_on_the_sign": "they agree", "bonds_cut": {"O–H": 1}, "net_bonds_gained_by_the_rest": {"Cl–H": 1}, "its_ligands": "It had 2 of its 2 ligands already.", "atoms_tried": 12, "largest_move_of_the_rest_Å": 1.28}]}, "the_modified_layer": {"about": "All in r²SCAN+rVV10, as means over each group. For the surface's own atoms, two numbers are the values before and after the modification. Bonds are judged by distance. A back bond joins two of the starting surface's atoms, other than H and terminal groups, and counts as broken once it's 25% longer or another atom has gone into it. ICOHP (more negative for a stronger covalent bond, and not a bond energy) and the bond order ICOBI come from our DFT code's own, still provisional projection, and compare only between bonds of the same elements. Bader's charges are left out where their basins are in doubt. Löwdin's depend on the projection, and show only trends.", "added_atoms": [{"atoms": "2 Cl, held by hydrogen bonds alone", "Bader_charge_e": -0.69, "Löwdin_charge_e": -0.48}, {"atoms": "2 Cl, bonded to 1 Si", "height_over_those_Å": 1.92, "Bader_charge_e": -0.79, "Löwdin_charge_e": -0.24, "Cl–Si": {"length_Å": 2.035, "ICOHP_eV": -8.03, "ICOBI": 0.88}}, {"atoms": "4 H, bonded to 1 O", "height_over_those_Å": -0.23, "Bader_charge_e": 0.64, "Löwdin_charge_e": 0.4, "H–O": {"length_Å": 1.022, "range_Å": [0.98, 1.08], "ICOHP_eV": -8.06, "ICOBI": 0.64}}], "lowest_and_highest_added_atom_over_the_starting_top_Å": [-0.09, 3.1], "mean_distance_to_the_nearest_like_added_atom_Å": {"Cl": 4.08, "H": 1.61}, "the_surface's_atoms": [{"atoms": "2 lifted O, bonded to 2 H of the added atoms", "rise_Å": 2.24, "Bader_charge_e": [-1.46, -1.21], "change_of_Löwdin_charge_e": 0.25}, {"atoms": "2 Si, bonded to 1 Cl of the added atoms", "rise_Å": -0.06, "Bader_charge_e": [3.35, 3.3], "change_of_Löwdin_charge_e": -0.16, "back_bonds_an_atom": {"before": 3.0, "kept": 3.0}, "kept_back_bonds": {"to": "O", "length_Å": [1.617, 1.609], "ICOHP_eV": [-9.0, -8.93], "ICOBI": [0.752, 0.765]}}], "broken_back_bonds_in_the_cell": 0, "held_by_hydrogen_bonds_alone": {"H₃O⁺": 2, "Cl⁻": 2}}, "levels_eV": {"about": "The edges are the highest filled and lowest empty levels on the mesh, from the vacuum over the top face. The whole slab's are often states of its untreated back. They are a thin slab's, which may be surface states, and aren't the bulk's ionisation energy or electron affinity.", "edges": {"r²SCAN+rVV10": {"before": {"whole_slab": [-8.3, -1.58]}, "after": {"whole_slab": [-7.65, -2.17]}}, "HSE06": {"before": {"whole_slab": [-9.16, -1.4]}, "after": {"whole_slab": [-8.32, -1.95]}}}, "rise_of_the_vacuum_level_over_the_held_atoms'_potential": {"r²SCAN+rVV10": 0.77, "RPBE": 0.76, "rev-vdW-DF2": 0.74, "HSE06": 0.77}}, "other_structures": {"others_that_r²SCAN+rVV10_relaxed_to_within_0.01_to_0.2_eV_a_cell": 7, "some_with_other_sites_or_bonds (which needn't be the next lowest)": [{"r²SCAN+rVV10_energy_above_this_one_eV_a_cell": 0.04, "added_atoms": "2 Cl bonded to 1 H; 2 Cl bonded to 1 Si; 2 H bonded to 1 Cl and 1 O; 2 H bonded to 1 O. Broken bonds of the surface's own: 0."}, {"r²SCAN+rVV10_energy_above_this_one_eV_a_cell": 0.32, "added_atoms": "4 Cl held by hydrogen bonds alone; 4 H bonded to 1 O. Broken bonds of the surface's own: 0."}]}, "structure": {"about": "Relaxed in r²SCAN+rVV10, in Cartesian Å, and without its 53 deepest atoms.", "cell": [[12.857, 0.0, 0.0], [-2.052, 12.692, 0.0], [0.0, 0.0, 28.0]], "added": ["Cl 1.12 12.36 13.43", "H 0.82 1.66 12.43", "H 4.38 0.32 12.37", "Cl 1.10 3.44 11.77", "H 0.46 0.41 11.56", "H 4.45 1.32 11.05", "Cl 5.03 8.10 10.24", "Cl 1.18 11.13 10.24"], "others": ["H 1.65 0.23 12.78", "O 0.70 0.65 12.48", "O 5.06 0.80 11.68", "H 5.60 0.14 11.19", "H 2.67 2.59 10.85", "H -0.16 4.83 10.80", "H 5.29 11.16 10.76", "H 8.52 7.45 10.36", "H 0.03 2.20 10.33", "O 4.78 11.84 10.32", "O 8.72 8.39 10.27", "O 3.34 2.14 10.27", "O -0.76 5.37 10.25", "H 9.90 4.99 10.18", "O 12.58 1.34 9.99", "O 9.01 4.95 9.80", "O 1.03 6.88 8.87", "O 8.53 0.57 8.85", "O 4.84 3.72 8.84", "Si -0.30 5.94 8.82", "O 10.18 9.99 8.82", "Si 5.17 12.33 8.81", "Si 8.88 9.02 8.80", "Si 3.52 2.80 8.79", "Si 12.51 0.98 8.41", "O 7.59 9.92 8.40", "O 2.23 3.67 8.39", "O 5.92 0.49 8.38", "Si 8.86 4.26 8.34", "Si 4.99 7.39 8.33", "O 11.30 6.83 8.33", "Si 1.26 10.51 8.31", "O 9.69 2.88 8.24", "O 5.91 6.08 8.24", "O -1.54 12.32 8.21", "O 2.17 9.19 8.21", "O 7.31 3.91 8.01", "O 11.00 0.65 7.94", "O 3.49 6.97 7.92", "Si 5.83 4.51 7.84", "Si 9.54 1.32 7.84", "Si 2.01 7.63 7.83", "O -0.22 10.12 7.81", "Si -1.71 10.77 7.79", "O 5.37 11.10 7.78", "O -0.05 4.76 7.73", "O 3.68 1.60 7.71", "O 9.01 7.86 7.66", "O 0.26 2.15 7.48", "O 1.89 11.67 7.39", "Si 0.99 3.59 7.36", "O 5.57 8.52 7.34", "Si 6.38 9.92 7.34", "Si 4.70 0.41 7.33", "Si 10.10 6.74 7.26", "O 9.42 5.28 7.20", "O 8.93 1.14 6.35", "O 5.24 4.31 6.35", "O 1.43 7.46 6.33"]}, "run_times": ["r²SCAN+rVV10 relaxation of the starting surface in our DFT code, with other functionals' single points (112 atoms): 327 s on 16 vCPUs (AMD EPYC).", "r²SCAN+rVV10 relaxations of a gas in our DFT code, with other functionals' single points, 2 runs (2 to 3 atoms): 291 to 800 s each on 8 vCPUs (AMD EPYC).", "relaxations with the treatment undone, on the learned potential PET-MAD-S (1.6): 24 s on 16 vCPUs (AMD EPYC).", "HSE06 single points in our DFT code, from r²SCAN+rVV10's states (112 atoms): 36 s on one H100.", "basin hopping on the learned potentials PET-MAD-XS and PET-MAD-S (1.6), 2 runs (120 atoms): 1,466 to 2,139 s each on 16 vCPUs (AMD EPYC).", "random changes to structures, with no calculation: 10 s on 4 vCPUs (AMD EPYC).", "relaxations with a learned potential, and not DFT, 2 runs (120 atoms): 3 to 41 s each on one shared H100.", "r²SCAN+rVV10 relaxations of a coverage's candidates in our DFT code, with other functionals' single points (120 atoms): 2,751 s on 16 vCPUs (AMD EPYC).", "r²SCAN+rVV10 relaxations of the surfaces that products leave behind, in our DFT code, with other functionals' single points (117 atoms): 736 s on 16 vCPUs (AMD EPYC).", "HSE06 single points in our DFT code, from r²SCAN+rVV10's states (120 atoms): 58 s on one H200."]}